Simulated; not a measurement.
{"formula": "CrV2(PO4)3", "space_group": "C2/c", "property": "band gap", "method": {"name": "HSE06, without phonons or spin–orbit coupling", "program": "dft", "known_error": "In our tests on 44 magnetic insulators of 3d metals, HSE06 missed the measured gap, mostly an edge of absorption, by 0.7 eV on average, and was usually too wide."}, "notes": ["HSE06 can hold up moments and open a false gap in a compound that is really a metal, as many with one d electron or a mixed valence are.", "Coordinates of k are in the reciprocal axes of the conventional cell.", "The remaining notes are on the crystal's structure and ground state.", "The crystal's structure is within 0.1 Å of space group R-3c.", "r²SCAN+U can choose the wrong magnetic order, or give one to a crystal that really has none.", "With a U, an order of the d orbitals can distort a crystal far more than it really does."], "values": {"band_gap_eV": 2.33, "gap_type": "indirect", "valence_top_at": "zone-boundary point k = (0.5, 0.5, 0)", "conduction_bottom_at": "zone-boundary point k = (1, 0, 0)", "least_direct_gap_eV": 2.38, "least_direct_gap_at": "zone-boundary point k = (0.5, 0.5, −0.5)", "sizes_of_the_largest_moments_within_atomic_spheres_μB": {"Cr": 2.53, "V": 1.49}}, "structure": {"cell": {"a": 14.31, "b": 8.533, "c": 8.261, "beta": 122.99}, "sites": [["Cr", "4c", 0.25, 0.25, 0], ["V", "8f", 0.1099, 0.2498, 0.1442], ["P", "4e", 0, 0.5457, 0.25], ["P", "8f", 0.1469, 0.1023, 0.5466], ["O", "8f", 0.034, 0.142, 0.5046], ["O", "8f", 0.0566, 0.448, 0.1757], ["O", "8f", 0.0947, 0.344, 0.9039], ["O", "8f", 0.1653, 0.1605, 0.3934], ["O", "8f", 0.1733, 0.0781, 0.0611], ["O", "8f", 0.2317, 0.1698, 0.7527]], "relaxed_in": "r²SCAN+U (U = 1 eV on Cr and 1 eV on V)", "starting_structure": "a calculated one from the Materials Project"}, "ground_state": {"method": "r²SCAN+U", "program": "dft", "energy_above_hull_meV_per_atom": 60, "band_gap_eV": 0.95, "magnetic_order": "antiferromagnetic"}, "notes_on_the_results": {"notes": ["The remaining notes are on the crystal's structure and ground state.", "The crystal's relaxation began in space group R-3c with 36 atoms in the primitive cell, and didn't keep that symmetry."]}, "run_times": {"this_property": ["HSE06 single point with band energies (36 atoms, 16 k-points, bands at 4 k-points, spin-polarised): 2.5 min on 16 vCPUs (Intel Xeon)."]}}